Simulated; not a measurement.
{"formula": "K3TcO4", "space_group": "Pmn2_1", "property": "band gap", "method": {"name": "HSE06, without phonons or spin–orbit coupling, but for the values that name the coupling", "program": "dft", "known_error": "In our tests on 25 oxides of early transition metals to which it gave 2 to 4 eV, HSE06 missed the measured gap, mostly an edge of absorption, by 0.4 eV on average, and was usually too wide."}, "notes": ["HSE06's band edges were sought on its k-mesh, at points where the ground state's bands lie at or near their edges, and where its own levels pointed to a narrower gap. So a place that symmetry doesn't fix is usually taken from those bands, and is only rough.", "Coordinates of k are in the reciprocal axes of the conventional cell."], "structure": {"cell": {"a": 8.824, "b": 6.158, "c": 5.668}, "sites": [["K", "2a", 0, 0.1989, 0], ["K", "4b", 0.2446, 0.309, 0.4721], ["Tc", "2a", 0, 0.7879, 0.4357], ["O", "2a", 0, 0.0781, 0.4754], ["O", "2a", 0, 0.59, 0.2], ["O", "4b", 0.1955, 0.7428, 0.5205]], "relaxed_in": "r²SCAN", "starting_structure": "a calculated one from the Alexandria database"}, "values": {"band_gap_eV": 2.4, "gap_type": "indirect", "valence_top_at": "Γ", "conduction_bottom_at": "near k = (0.01, 0.5, 0.31)", "least_direct_gap_eV": 2.49, "least_direct_gap_at": "zone-boundary point k = (0, 0.5, 0)", "band_gap_with_spin_orbit_eV": 2.4}, "ground_state": {"method": "r²SCAN", "program": "dft", "energy_above_hull_meV_per_atom": 13, "band_gap_eV": 1.21, "magnetic_order": "none"}, "notes_on_the_results": {"notes": ["Spin–orbit coupling doesn't change the gap in r²SCAN on this structure, and so is taken not to change HSE06's.", "The remaining notes are on the crystal's structure and ground state.", "Another structure of this formula, one built by analogy with a form of K₃MnO₄, in space group I-42m, lies 6 meV per atom below the crystal."]}, "run_times": {"this_property": ["HSE06 single point with band energies (16 atoms, 75 k-points, bands at 8 k-points): 41 s on 16 vCPUs (AMD EPYC).", "r²SCAN+SOC single point with band energies (16 atoms, 36 k-points, with a search for the band edges over many further k-points): 50 s on 16 vCPUs (AMD EPYC).", "Together these used 24 vCPU-minutes.", "Of these, the runs added for a study of the band edges with spin–orbit coupling (methods run: r²SCAN+SOC) used 13 vCPU-minutes.", "A calculation may also rest on runs that weren't added for it."]}}